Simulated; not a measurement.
{"material": "amorphous SiO₂/largely crystalline HfO₂ with an oxide layer of 50% Be and 50% C, at 3.6×10¹⁴ cations/cm²", "family": "thinner and thicker dipole layers between amorphous silica and largely crystalline hafnia", "design": {"dopant": "Be", "codopant": "C", "share": 50, "cations": 4}, "added_cations_1e14_per_cm2": {"Be": 1.81, "C": 1.81}, "method": "Learned potentials made this structure. NEP89 quenched the two films, and PET-MAD relaxed them, and then, with every mass set to 25 u, melted the middle of the stack at 5000 K, held it at 3200 K for 4.5 ps, cooled it to 1400 K in 9 ps and then to 100 K, and relaxed it. r²SCAN at 500 eV (PAW, Γ point, dipole correction) then relaxed it for up to 12 steps, towards 0.12 eV/Å. Atoms tagged 0 stayed where the potentials put them, and those tagged 2 moved as one body. The undoped stacks' and crystalline oxides' values were calculated beforehand in the DFT code, with the same PAW files. A threshold shift is the vacuum step of a blank, which is the same stack with a layer of HfO₂, less this stack's. In trials with C alone, at eight cations a cell, no chain of bonds joined the silica to the hafnia in 12 of 16 cells. The shift of such a cell is that of two separate faces with the oxide between them, and not of a bonded gate stack. About half of the carbon was free CO₂. The blank's layer has as many cations as this one. What HSE06 adds to the blank is taken from a blank with eight. No cell was tested for whether bonds still join the silica to the hafnia.", "check_against_measurements": "At this dose the method failed its check. With La, Al and Y, mean shifts from the blank were 0.165 V off, where predicting no shift gives 0.166, though the three came out in the measured order. From the stack with no layer, which wasn't the check's zero, they were 0.05 V off. The measured values were interpolated or scaled from other doses, and the other elements and quantities are unchecked at this one. No measured shift was compared for Be. No measured shift was compared for C.", "limits": "There is no silicon channel, gate metal or fixed charge, and the layer was put at the interface by hand. The potentials have no explicit long-range electrostatics. PET-MAD's energies favour large dipoles more than r²SCAN's do, so it probably exaggerates differences between layers. The slab's free faces can set its gap. The melt's height is fixed by an assumed volume for each oxide, which the added thickness mostly repeats.", "note": "This is one small glass. Its step scatters from glass to glass by 0.6 to 1.2 V, depending on the layer, so only the mean of many is a prediction. A state's shares are as the DFT code divides it among the atoms, and another division would give other shares.", "zero_of_the_shifts": "The blank only adds HfO₂ to HfO₂, which should shift nothing, yet its vacuum step lies 0.21 ± 0.05 V from that of the stack with no layer, for an unknown cause. So the zero of these shifts is unsure by about that much, and those from the blank were mostly more negative than the measured ones. This layer's mean shift is negative from the blank and positive from the stack with no layer, so the calculation doesn't show which way it moves a threshold.", "threshold_shift_of_all_cells_V": {"mean": -0.078, "standard_error": 0.097, "cells": 120, "mean_from_the_stack_with_no_layer": 0.145}, "r2SCAN": {"vacuum_step_hafnia_less_silica_eV": -0.097, "slab_gap_eV": 3.989, "highest_filled_state_shares": {"O": 0.95, "Si": 0.0, "Hf": 0.05, "Be": 0.0, "C": 0.0}, "lowest_empty_state_shares": {"O": 0.56, "Si": 0.17, "Hf": 0.23, "Be": 0.03, "C": 0.0}, "threshold_shift_V": -0.589, "largest_force_left_eV_per_angstrom": 0.074, "dopants": {"Be": {"effective_coordination_number": 2.49, "oxygen_bond_angstrom": 1.482, "share_of_its_oxygens_on_Si": 0.6, "share_of_its_oxygens_on_Hf": 0.4}, "C": {"effective_coordination_number": 2.91, "oxygen_bond_angstrom": 1.277, "share_of_its_oxygens_on_Si": 0.17, "share_of_its_oxygens_on_Hf": 0.67}}, "Si_O_Si_bridges": 44, "oxygens_on_one_Si": 8, "O_O_bonds": 0}, "structure_from_the_learned_potentials": {"cell_angstrom": [10.5, 10.5, 28.0], "elements": "O O O Si O Si Si Si O O O O O O Si O Si Si O O O O O O Si O Si O O Si Si Si O Si O O O Si Si O O O O O O O O Si O O O Si O Si O O O O O O Si O Si O Si O Si O Si O Si O O O O O O O Hf O O O O O O Hf Hf Hf O Hf O Hf O O Hf O O O O O O O O O O Hf O O Hf O O O O Hf O Hf Hf O O O O Hf O Hf O O Hf O O O Hf Hf O O Hf Hf Hf Hf O Hf Hf O O Hf O O O Be Be O C C O O", "tags": "1010001111111110011110001100010101011111001110111010111000000010011100001121121121221222111112221212112112221122111122222121122111112122222122211111111111", "positions_angstrom": [[6.91, 7.815, 11.502], [4.009, 0.845, 5.83], [0.418, 0.857, 11.594], [4.506, 9.771, 5.945], [3.148, 3.468, 6.298], [2.521, 4.906, 6.894], [3.68, 5.382, 9.848], [9.259, 2.95, 9.27], [5.384, 1.134, 13.39], [9.996, 5.819, 14.54], [8.902, 2.068, 12.857], [9.417, 8.911, 16.423], [2.255, 5.656, 10.519], [8.904, 7.472, 12.962], [5.236, 2.334, 12.342], [4.399, 2.02, 8.19], [7.486, 9.611, 6.136], [4.09, 2.321, 9.771], [2.861, 4.397, 18.574], [2.647, 1.676, 10.202], [8.733, 9.968, 12.344], [7.993, 0.663, 5.995], [10.472, 0.589, 6.38], [8.596, 8.468, 5.722], [4.538, 0.057, 14.206], [0.169, 6.085, 11.804], [9.773, 7.464, 6.278], [3.448, 8.718, 5.234], [9.188, 4.302, 8.408], [1.199, 2.052, 10.808], [3.411, 1.947, 6.893], [9.576, 5.963, 12.96], [0.634, 7.739, 5.389], [9.764, 0.684, 12.766], [2.069, 1.305, 7.551], [3.899, 3.138, 12.825], [6.818, 6.568, 14.765], [8.4, 8.488, 11.744], [1.445, 6.861, 11.2], [8.27, 3.057, 10.523], [2.666, 6.396, 6.186], [0.243, 10.16, 8.775], [9.115, 8.476, 10.271], [4.233, 3.902, 10.172], [4.336, 9.257, 13.308], [9.349, 5.873, 6.205], [5.518, 9.374, 10.088], [2.365, 3.546, 13.07], [1.094, 7.925, 10.026], [8.902, 1.745, 8.274], [5.14, 1.71, 10.844], [9.834, 4.478, 6.919], [4.59, 6.49, 10.774], [8.101, 3.268, 12.118], [0.29, 2.689, 9.665], [1.863, 9.152, 7.074], [10.144, 7.732, 7.855], [6.03, 9.548, 5.364], [9.42, 3.087, 6.114], [0.948, 4.583, 7.068], [9.185, 1.55, 6.673], [3.348, 5.159, 8.251], [5.646, 7.722, 10.481], [7.209, 9.273, 7.699], [2.166, 7.961, 5.96], [6.534, 3.266, 12.481], [10.372, 8.603, 9.22], [8.638, 4.719, 12.573], [1.078, 0.036, 7.435], [4.611, 9.432, 7.543], [5.838, 8.989, 8.497], [5.655, 7.423, 8.886], [1.633, 2.81, 14.312], [3.159, 0.534, 14.883], [1.655, 4.269, 22.714], [4.911, 5.795, 13.984], [0.434, 8.123, 18.993], [4.094, 0.76, 22.764], [1.351, 1.131, 15.505], [5.608, 4.161, 19.131], [1.69, 2.523, 20.757], [0.027, 0.474, 14.18], [1.654, 0.769, 22.71], [6.906, 7.764, 22.714], [0.724, 2.834, 16.656], [5.531, 4.264, 21.24], [0.283, 4.266, 21.238], [8.2, 6.012, 22.338], [0.491, 4.208, 19.168], [4.446, 4.06, 17.395], [3.794, 9.494, 17.388], [8.6, 7.368, 15.608], [5.51, 5.762, 17.178], [4.096, 4.262, 22.764], [5.531, 0.762, 21.242], [9.344, 0.765, 22.766], [2.957, 7.418, 18.422], [1.692, 9.514, 20.756], [4.855, 7.494, 15.381], [9.347, 4.264, 22.764], [1.429, 3.294, 11.813], [2.985, 0.823, 18.977], [9.663, 2.517, 20.948], [0.438, 0.738, 19.141], [7.268, 9.126, 14.882], [8.198, 9.512, 22.34], [9.668, 9.517, 20.95], [4.415, 2.512, 20.951], [9.697, 9.888, 18.095], [8.124, 4.061, 18.504], [6.941, 6.015, 20.755], [9.666, 6.015, 20.945], [3.192, 2.332, 17.074], [1.497, 5.97, 18.658], [8.213, 6.579, 17.28], [1.116, 4.578, 15.557], [8.197, 2.514, 22.341], [4.416, 9.511, 20.948], [6.942, 9.509, 20.757], [6.906, 4.266, 22.711], [1.656, 7.763, 22.708], [4.513, 0.862, 17.586], [1.692, 6.011, 20.752], [7.2, 2.34, 18.635], [2.264, 5.079, 13.628], [4.416, 6.012, 20.948], [0.28, 0.768, 21.241], [5.704, 0.901, 19.122], [5.833, 7.512, 19.113], [3.145, 4.896, 15.897], [2.148, 9.484, 18.666], [1.673, 2.554, 18.613], [9.348, 7.762, 22.761], [8.392, 0.832, 18.07], [0.283, 7.763, 21.236], [5.534, 7.762, 21.241], [2.947, 6.011, 22.336], [2.946, 2.514, 22.339], [4.096, 7.761, 22.765], [7.033, 5.705, 18.631], [2.948, 9.511, 22.338], [6.94, 2.513, 20.758], [6.903, 0.763, 22.711], [4.776, 7.697, 17.508], [1.072, 10.25, 17.021], [5.526, 10.382, 15.575], [0.705, 5.914, 16.873], [3.529, 5.386, 14.493], [3.256, 8.433, 12.876], [5.802, 2.504, 17.078], [5.558, 6.627, 14.726], [6.49, 9.448, 15.788], [2.19, 7.677, 12.355], [6.506, 8.983, 16.966]]}, "structure_after_r2SCAN": {"cell_angstrom": [10.5, 10.5, 28.0], "elements": "O O O Si O Si Si Si O O O O O O Si O Si Si O O O O O O Si O Si O O Si Si Si O Si O O O Si Si O O O O O O O O Si O O O Si O Si O O O O O O Si O Si O Si O Si O Si O Si O O O O O O O Hf O O O O O O Hf Hf Hf O Hf O Hf O O Hf O O O O O O O O O O Hf O O Hf O O O O Hf O Hf Hf O O O O Hf O Hf O O Hf O O O Hf Hf O O Hf Hf Hf Hf O Hf Hf O O Hf O O O Be Be O C C O O", "tags": "1010001111111110011110001100010101011111001110111010111000000010011100001121121121221222111112221212112112221122111122222121122111112122222122211111111111", "positions_angstrom": [[6.912, 7.774, 11.483], [4.009, 0.845, 5.83], [0.447, 0.76, 11.573], [4.506, 9.771, 5.945], [3.148, 3.468, 6.298], [2.521, 4.906, 6.894], [3.667, 5.357, 9.855], [9.267, 2.943, 9.278], [5.382, 0.839, 13.29], [9.989, 5.679, 14.519], [8.998, 1.99, 12.865], [9.486, 8.604, 16.416], [2.23, 5.612, 10.492], [8.911, 7.368, 12.918], [5.268, 2.124, 12.342], [4.399, 2.02, 8.19], [7.486, 9.611, 6.136], [4.092, 2.296, 9.776], [2.932, 3.994, 18.584], [2.655, 1.628, 10.185], [8.75, 9.894, 12.348], [7.993, 0.663, 5.995], [10.472, 0.589, 6.38], [8.596, 8.468, 5.722], [4.586, -0.27, 14.121], [0.141, 5.959, 11.767], [9.773, 7.464, 6.278], [3.448, 8.718, 5.234], [9.188, 4.302, 8.408], [1.203, 1.983, 10.805], [3.411, 1.947, 6.893], [9.564, 5.853, 12.944], [0.634, 7.739, 5.389], [9.817, 0.578, 12.772], [2.069, 1.305, 7.551], [3.936, 2.925, 12.826], [6.856, 6.27, 14.75], [8.408, 8.421, 11.741], [1.402, 6.786, 11.202], [8.278, 2.995, 10.533], [2.666, 6.396, 6.186], [0.243, 10.16, 8.775], [9.095, 8.452, 10.249], [4.221, 3.878, 10.181], [4.488, 8.896, 13.241], [9.349, 5.873, 6.205], [5.529, 9.371, 10.087], [2.408, 3.343, 13.092], [1.07, 7.895, 10.054], [8.902, 1.745, 8.274], [5.169, 1.65, 10.791], [9.834, 4.478, 6.919], [4.56, 6.498, 10.763], [8.127, 3.149, 12.141], [0.295, 2.66, 9.675], [1.863, 9.152, 7.074], [10.144, 7.732, 7.855], [6.03, 9.548, 5.364], [9.42, 3.087, 6.114], [0.948, 4.583, 7.068], [9.185, 1.55, 6.673], [3.348, 5.159, 8.251], [5.64, 7.719, 10.482], [7.209, 9.273, 7.699], [2.166, 7.961, 5.96], [6.576, 3.027, 12.54], [10.369, 8.596, 9.231], [8.594, 4.628, 12.569], [1.078, 0.036, 7.435], [4.611, 9.432, 7.543], [5.838, 8.989, 8.497], [5.655, 7.423, 8.886], [1.716, 2.535, 14.304], [3.165, 0.149, 14.729], [1.733, 3.883, 22.727], [4.947, 5.449, 14.007], [0.503, 7.753, 18.994], [4.172, 0.374, 22.777], [1.45, 0.84, 15.507], [5.677, 3.776, 19.132], [1.768, 2.136, 20.77], [0.065, 0.296, 14.174], [1.732, 0.383, 22.723], [6.985, 7.377, 22.728], [0.789, 2.521, 16.652], [5.61, 3.877, 21.254], [0.362, 3.879, 21.251], [8.278, 5.626, 22.351], [0.566, 3.828, 19.174], [4.501, 3.676, 17.396], [3.829, 9.122, 17.389], [8.613, 7.093, 15.624], [5.55, 5.386, 17.178], [4.175, 3.876, 22.778], [5.61, 0.375, 21.255], [9.423, 0.378, 22.779], [3.029, 7.036, 18.439], [1.77, 9.127, 20.769], [4.882, 7.153, 15.39], [9.426, 3.878, 22.777], [1.451, 3.199, 11.833], [3.064, 0.458, 18.991], [9.741, 2.13, 20.961], [0.522, 0.35, 19.151], [7.302, 8.83, 14.889], [8.276, 9.125, 22.353], [9.746, 9.131, 20.964], [4.493, 2.125, 20.964], [9.765, 9.553, 18.099], [8.183, 3.708, 18.466], [7.02, 5.628, 20.768], [9.744, 5.628, 20.958], [3.227, 1.912, 17.023], [1.573, 5.602, 18.683], [8.211, 6.288, 17.282], [1.146, 4.264, 15.579], [8.275, 2.128, 22.354], [4.495, 9.124, 20.961], [7.021, 9.122, 20.77], [6.984, 3.88, 22.724], [1.734, 7.376, 22.721], [4.583, 0.474, 17.613], [1.771, 5.624, 20.765], [7.254, 1.992, 18.645], [2.298, 4.861, 13.685], [4.495, 5.625, 20.961], [0.359, 0.381, 21.254], [5.782, 0.524, 19.134], [5.898, 7.15, 19.111], [3.181, 4.54, 15.935], [2.202, 9.131, 18.674], [1.729, 2.186, 18.619], [9.426, 7.376, 22.774], [8.469, 0.498, 18.086], [0.362, 7.377, 21.249], [5.613, 7.375, 21.254], [3.026, 5.625, 22.35], [3.025, 2.127, 22.352], [4.175, 7.375, 22.778], [7.083, 5.335, 18.635], [3.026, 9.124, 22.352], [7.018, 2.126, 20.771], [6.982, 0.376, 22.724], [4.828, 7.332, 17.524], [1.134, 9.951, 17.003], [5.539, 10.082, 15.514], [0.757, 5.57, 16.9], [3.563, 5.1, 14.568], [3.337, 8.114, 12.889], [5.851, 2.122, 17.088], [5.596, 6.299, 14.726], [6.506, 9.163, 15.774], [2.136, 7.544, 12.401], [6.496, 8.722, 16.962]]}, "run_times": ["melt and quench of 2 cells with the learned potential PET-MAD, 64 runs (154 atoms): 2,190 to 4,213 s each on 4 vCPUs (AMD EPYC, Intel Xeon).", "r²SCAN relaxation, 121 runs (154 atoms): 111 to 4,008 s each on 16 vCPUs (AMD EPYC, Intel Xeon).", "HSE06 single point, 4 runs (154 atoms): 328 to 388 s each on 16 vCPUs (AMD EPYC)."]}